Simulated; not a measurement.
{"formula": "KLi2AsO4", "space_group": "I-42m", "property": "refractive index and optical absorption", "method": {"name": "r²SCAN by independent particles, moved to HSE06's gap, without excitons, local fields, phonons or spin–orbit coupling", "program": "dft", "known_error": "In our tests on 54 crystals with direct gaps over 1.2 eV, it missed the refractive index measured below the gap by 3% on average, while Abbe numbers were about a quarter too high, and absorption near the edge was often only half the measured."}, "notes": ["The onsets share the error of HSE06's gap. In our tests on 19 crystals other than halides to which it gave over 6 eV, HSE06 missed the measured gap, mostly an edge of absorption, by 0.65 eV on average, and was usually too narrow.", "The remaining notes are on the crystal's structure and ground state.", "The gap in r²SCAN is typically 20 to 30% too narrow, by our tests."], "values": {"refractive_index_at_long_wavelengths": 1.64, "electronic_permittivity": 2.68, "refractive_index_at_589_nm": 1.65, "refractive_index_at_589_nm_by_polarisation": {"across c": 1.65, "along c": 1.66}, "birefringence_at_long_wavelengths": 0.013, "birefringence_at_589_nm": 0.015, "abbe_number": 59, "onset_of_direct_absorption_at_1_per_μm_eV": 6.49, "onset_above_band_gap_eV": 0.27, "onset_of_direct_absorption_at_10_per_μm_eV": 7.05, "direct_absorption_at_589_nm_per_μm": 0, "efficiency_of_an_ideal_solar_cell_0.5_μm_thick_by_direct_absorption_percent": 0.0}, "structure": {"cell": {"a": 5.298, "c": 7.053}, "sites": [["K", "2a", 0, 0, 0], ["Li", "4d", 0, 0.5, 0.25], ["As", "2b", 0, 0, 0.5], ["O", "8i", 0.1832, 0.1832, 0.3584]], "relaxed_in": "r²SCAN", "starting_structure": "a calculated one from the Alexandria database"}, "ground_state": {"method": "r²SCAN", "program": "dft", "energy_above_hull_meV_per_atom": 40, "magnetic_order": "none"}, "notes_on_the_results": {"notes": ["Every transition is moved up by 1.20 eV, which makes the least direct gap 6.45 eV, as in HSE06. The band gap in HSE06 is 6.22 eV, and without phonons nothing is absorbed between the two.", "The transition across r²SCAN's least direct gap, at Γ, is allowed: its Kane energy 2|p|²/m is 1.75 eV, as a mean over polarisations (2.6 across c and 0.00 along c). That is summed over the 2 transitions within about 0.03 eV of the lowest.", "Some polarisation reaches 1 per μm at 6.47 eV, and at 6.62 eV all of them do, a spread of 0.15 eV. By axis, it is first reached at 6.47 eV across c and 6.62 eV along c.", "Up to 13 eV, the mean ε₂, smoothed by 0.1 eV, has peaks of 2.7 at 8.8 eV, 2.8 at 10.0 eV and 3.4 at 11.6 eV."]}, "run_times": {"this_property": ["HSE06 single point with band energies, 2 runs (8 atoms, 75 k-points): 12 s (bands at 4 k-points) and 13 s (bands at 1 k-point) on 16 vCPUs (Intel Xeon).", "r²SCAN single point with independent-particle optics (8 atoms, 192 k-points, 48-point k-mesh for the optics, 50 bands, k·p interpolation between the k-points): 25 s on 4 vCPUs (Intel Xeon).", "r²SCAN single point with independent-particle optics (8 atoms, 192 k-points, 1 k-point for the optics, 15 empty bands): 11 s on 4 vCPUs (Intel Xeon).", "Together these used 9.1 vCPU-minutes."]}}